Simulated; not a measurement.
{"formula": "AgMgPt2O6", "space_group": "Cmmm", "property": "phonon spectrum", "method": {"name": "harmonic phonons by finite displacements in r²SCAN", "program": "The DFT code for the forces and phonopy 4.13 for the interpolation, with our own scripts for the force constants and sums", "known_error": "In our tests of r²SCAN on magnetic insulators, mostly with a U, the highest optical frequency at Γ, without any longitudinal shift, was typically 1% from the measured one and at worst 35% (17 crystals), and the entropy, which lacks the spins' part, up to 22% too low (4)."}, "notes": ["The force constants are from frozen waves at 8 distinct wavevectors, on a superlattice that is at least 12 Å across. One further wave was calculated apart, and the interpolation doesn't use it.", "The LO–TO splitting is from Born charges and ε∞ found by perturbation theory with PBEsol+U, on the crystal as relaxed in PBEsol+U, with a U of 5 eV on Ag, so the longitudinal modes and the highest frequency are less sure than the rest.", "The optical frequencies at Γ are without the shift of the longitudinal modes.", "The sums over the modes are given whether or not the crystal survives to each temperature, and leave out anharmonicity, thermal expansion and the spins' part.", "An instability between the calculated wavevectors could be missed, as could a weak one to a uniform strain.", "The Debye temperature is that of a Debye spectrum with the same mean frequency, and can lie far from the usual one, which rests on the sound waves.", "Wavevectors q are in the reciprocal axes of the conventional cell. After ≡ comes the shortest equivalent one.", "The values leave out spin–orbit coupling.", "The remaining notes are on the crystal's structure and ground state.", "r²SCAN can choose the wrong magnetic order, or give one to a crystal that really has none."], "caution": "Some of these results are doubtful; see the notes after them.", "values": {"has_imaginary_modes": false, "highest_frequency_cm-1": 721, "optical_frequencies_at_gamma_cm-1": [103, 111, 129, 137, 166, 211, 226, 230, 240, 277, 307, 327, 386, 406, 465, 467, 520, 535, 563, 565, 574, 603, 606, 637, 657, 676, 697], "highest_longitudinal_frequency_at_gamma_cm-1": 699, "frequencies_at_zone_boundary_cm-1": {"q = (1, 0, 0) ≡ (0, 1, 0)": [17, 41, 93, 113, 121, 138, 140, 165, 192, 192, 195, 219, 332, 338, 373, 385, 416, 428, 441, 525, 547, 553, 572, 578, 588, 610, 626, 677, 678, 706], "q = (1/2, 1/2, 0)": [60, 71, 81, 94, 103, 106, 158, 160, 189, 206, 225, 240, 283, 345, 352, 361, 415, 430, 467, 519, 533, 548, 571, 582, 615, 616, 639, 671, 675, 701], "q = (1, 0, 1/2)": [93, 128, 140, 154, 170, 179, 181, 183, 204, 260, 272, 282, 303, 337, 368, 397, 452, 468, 484, 490, 525, 542, 550, 575, 584, 585, 609, 634, 683, 721], "q = (1/2, 1/2, 1/2)": [98, 139, 140, 160, 161, 169, 170, 178, 180, 259, 271, 284, 333, 334, 399, 409, 415, 460, 465, 490, 504, 516, 573, 585, 588, 623, 626, 634, 677, 705], "q = (0, 0, 1/2)": [106, 124, 137, 139, 144, 164, 183, 185, 204, 259, 262, 272, 355, 369, 396, 402, 431, 434, 483, 498, 500, 503, 574, 600, 610, 618, 627, 628, 643, 705]}, "dispersion_cm-1": {"(ζ, 0, 0)": {"ζ = 0": [0, 0, 0, 103, 111, 129, 140, 181, 211, 227, 230, 240, 277, 307, 327, 386, 406, 465, 472, 520, 535, 563, 565, 574, 606, 629, 637, 657, 676, 699], "ζ = 1/2*": [53, 67, 68, 101, 105, 118, 128, 194, 200, 202, 206, 236, 288, 345, 353, 360, 409, 434, 467, 518, 525, 558, 565, 586, 614, 617, 637, 673, 676, 702], "ζ = 1": [17, 41, 93, 113, 121, 138, 140, 165, 192, 192, 195, 219, 332, 338, 373, 385, 416, 428, 441, 525, 547, 553, 572, 578, 588, 610, 626, 677, 678, 706]}, "(0, ζ, 0)": {"ζ = 0": [0, 0, 0, 103, 111, 132, 137, 166, 211, 226, 238, 260, 277, 307, 327, 386, 406, 465, 467, 527, 535, 563, 565, 574, 603, 606, 637, 668, 676, 697], "ζ = 1/2": [10, 43, 89, 99, 112, 113, 146, 166, 200, 201, 223, 243, 319, 328, 334, 380, 418, 451, 452, 538, 541, 543, 574, 582, 589, 613, 630, 676, 678, 701], "ζ = 1": [17, 41, 93, 113, 121, 138, 140, 165, 192, 192, 195, 219, 332, 338, 373, 385, 416, 428, 441, 525, 547, 553, 572, 578, 588, 610, 626, 677, 678, 706]}, "(0, 0, ζ)": {"ζ = 0": [0, 0, 0, 103, 111, 129, 137, 166, 216, 226, 230, 240, 277, 307, 327, 392, 406, 465, 467, 520, 535, 563, 574, 603, 606, 622, 637, 657, 676, 697], "ζ = 1/4*": [48, 66, 99, 139, 150, 156, 176, 195, 203, 205, 223, 285, 302, 346, 347, 409, 435, 435, 472, 502, 549, 550, 552, 605, 606, 624, 634, 649, 665, 692], "ζ = 1/2": [106, 124, 137, 139, 144, 164, 183, 185, 204, 259, 262, 272, 355, 369, 396, 402, 431, 434, 483, 498, 500, 503, 574, 600, 610, 618, 627, 628, 643, 705]}}, "density_of_states": {"bin_width_cm-1": 40, "percent_of_modes": [0, 2, 7, 10, 9, 7, 3, 3, 5, 4, 7, 4, 4, 6, 9, 9, 5, 4, 0]}, "mean_frequency_cm-1": 377, "mean_frequency_by_element_cm-1": {"Ag": 172, "Mg": 221, "Pt": 197, "O": 497}, "debye_temperature_of_the_mean_frequency_K": 723, "widest_gap_cm-1": 0, "zero_point_energy_meV_per_atom": 70.1, "vibrational_free_energy_meV_per_atom": {"50 K": 70, "100 K": 68, "200 K": 60, "298 K": 44, "600 K": -39, "1000 K": -204}, "vibrational_entropy_J_per_K_mol_atoms": {"50 K": 1.2, "100 K": 4.6, "200 K": 12.0, "298 K": 18.6, "600 K": 33.3, "1000 K": 45.4}, "isochoric_heat_capacity_J_per_K_mol_atoms": {"50 K": 2.8, "100 K": 7.3, "200 K": 14.3, "298 K": 18.5, "600 K": 22.9, "1000 K": 24.2}, "isochoric_specific_heat_at_298_K_J_per_g_K": 0.3, "mean_on_site_force_constant_N_per_m": {"Ag": 273, "Mg": 78, "Pt": 638, "O": 253}, "rms_displacement_along_one_axis_at_298_K_Å": null, "rms_displacement_along_one_axis_at_0_K_Å": null, "rms_displacement_by_axis_at_298_K_Å": null}, "structure": {"cell": {"a": 7.218, "b": 10.057, "c": 3.171}, "sites": [["Ag", "2a", 0, 0, 0], ["Mg", "2b", 0.5, 0, 0], ["Pt", "4f", 0.25, 0.25, 0.5], ["O", "4j", 0, 0.3477, 0.5], ["O", "8p", 0.2221, 0.1292, 0]], "relaxed_in": "r²SCAN", "starting_structure": "a calculated one, made by putting other elements into a structure from the Materials Project or the Crystallography Open Database and relaxing it with the learned potential PET-OMat"}, "ground_state": {"method": "r²SCAN", "program": "dft", "energy_above_hull_meV_per_atom": 40, "magnetic_order": "antiferromagnetic"}, "notes_on_the_results": {"notes": ["No mode is imaginary at the wavevectors that were calculated. Between them the interpolation dips to 22i cm⁻¹ in a few modes, which is probably its own error. Calculated directly at q = (0, 0, 1/8), where it gave 22i, the lowest mode is 15 cm⁻¹. At its other dips, calculated directly, the lowest mode is 10 cm⁻¹ at q = (0, 1/2, 0).", "The zone's boundary is listed only where a wave doubles the cell. The softest mode there has 81% of its kinetic energy on Pt and 19% on O, and moves the atoms mostly along c.", "The spectrum has no gap wider than 6 cm⁻¹.", "The displacements are unsettled and may be far off, and the sums at 50 to 200 K are less sure than the rest, since they rest on the longest waves, which the interpolation makes too soft.", "The forces are those of its calculated antiferromagnetic order at 0 K.", "The dispersion's lines are in the reciprocal axes of the conventional cell, and run from Γ up to the wave that doubles the primitive cell. A point with * is interpolated, which is least sure for the lowest branches, and can make a real mode imaginary. At ζ = 0 the longitudinal modes have their shift for that direction. Here the interpolation may well make the lowest modes too soft.", "The remaining notes are on the crystal's structure and ground state.", "Without a U, the gap in r²SCAN of a compound with moments on an open d shell can be several times too narrow."]}, "run_times": {"this_property": ["r²SCAN single point, 72 runs (spin-polarised): from 18 s (20 atoms, 256 k-points) to 5.7 min (80 atoms, 60 k-points) on 16 vCPUs, summing to 2.5 h.", "r²SCAN single point, 5 runs (160 atoms, 32 k-points, spin-polarised): 6.7 to 7.6 min each on 32 vCPUs (AMD EPYC), summing to 36 min.", "PBEsol+U single point, 4 runs (20 atoms, spin-polarised): from 8 s (3×3×3 k-mesh, light settings) to 15 s (48 k-points) on 4 vCPUs (AMD EPYC), summing to 44 s.", "PBEsol+U single point, 2 runs (20 atoms, spin-polarised): 12 s (192 k-points) and 16 s (6×6×6 k-mesh) on 16 vCPUs (AMD EPYC).", "PBEsol+U search for the lowest filling of the orbitals, 2 runs (20 atoms, 16 k-points, spin-polarised, light settings): 9 to 10 s each on 4 vCPUs (AMD EPYC).", "PBEsol+U relaxation (20 atoms, 75 k-points, spin-polarised, 5 steps): 12 s on 16 vCPUs (AMD EPYC).", "PBEsol+U single point with band energies, 2 runs (20 atoms, 192 k-points, spin-polarised): 11 s (bands at 8 k-points) and 19 s (bands at 102 k-points) on 16 vCPUs (AMD EPYC).", "PBEsol+U DFPT permittivity and Born charges with their ground state (20 atoms, 192 k-points, 8×8×8 k-mesh for the field's response in a reduced basis, spin-polarised): 7.0 min on 32 vCPUs (AMD EPYC).", "phonopy, phonon spectrum and thermal properties from given force constants (10 atoms): 3 s on 4 vCPUs (AMD EPYC).", "phonopy, phonon density of states from given force constants (10 atoms): 3 s on 4 vCPUs (AMD EPYC).", "phonopy, phonon dispersion from given force constants (10 atoms): 2 s on 4 vCPUs (AMD EPYC).", "Together these used 63 vCPU-hours."]}}